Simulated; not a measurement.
{"formula": "ZnGa2TeS3", "space_group": "P1", "property": "surface energy and band edges", "of": {"face": "(0 1 -1)", "terminations": ["Zn, with S at 0.57 Å beneath it as cut", "S, with Ga at 0.56 Å beneath it as cut"]}, "method": {"name": "r²SCAN on a slab", "program": "dft"}, "notes": ["The cut breaks 3.0 Ga–S (2.29 Å), 3.0 Zn–S (2.37 Å) and 3.0 Zn–Te (2.62 Å) bonds per nm², for the two new faces together.", "The slab's two sides differ, so its energy and stress are their means, and any pair of numbers is in the order of the terminations.", "The slab is bare and stoichiometric. A learned potential (PET-OMat) chose its cut.", "The values leave out spin–orbit coupling.", "The remaining notes are on the crystal's structure and ground state.", "The gap in r²SCAN is typically 20 to 30% too narrow, by our tests."], "caution": "Some of these results are doubtful; see the notes after them.", "values": {"mean_surface_energy_J_per_m2": null, "ionisation_energy_eV": null, "electron_affinity_eV": null}, "structure": {"cell": {"a": 5.481, "b": 5.557, "c": 6.489, "alpha": 112.6, "beta": 112.85, "gamma": 92.03}, "sites": [["Zn", "1a", 0, 0, 0], ["Ga", "1a", 0.5234, 0.4839, 0.0059], ["Ga", "1a", 0.7853, 0.2654, 0.5238], ["Te", "1a", 0.3832, 0.8587, 0.2974], ["S", "1a", 0.1449, 0.1357, 0.7565], ["S", "1a", 0.6459, 0.6112, 0.7554], ["S", "1a", 0.8855, 0.3678, 0.2513]], "relaxed_in": "r²SCAN", "starting_structure": "a calculated one from the Open Quantum Materials Database", "slab": {"atoms": 35, "thickness_A": 24.3, "surface_cell": {"a": 5.48, "b": 6.73, "gamma": 66.2}}}, "ground_state": {"method": "r²SCAN", "program": "dft", "energy_above_hull_meV_per_atom": 31, "magnetic_order": "none"}, "notes_on_the_results": {"notes": ["As cut, the slab has an electric field inside, from a polar cut or from charge that passes between its sides, and it wasn't relaxed. Another termination of this face needn't have one. Such a field tilts a slab's levels, and makes its energy depend on its thickness. So its figures are unreliable, and none is given as a value."], "on_the_method": {"known_error": "None applies, since it gives no value."}}, "run_times": {"this_property": ["The learned potential PET-OMat, first guess at the structure, which DFT may not use (7 atoms): 10 s on 4 vCPUs (AMD EPYC).", "The learned potential PET-OMat, screening and relaxations of candidate slabs, 6 runs (at most 128 atoms): from 46 s (1 face) to 4.4 min (14 faces) on 16 vCPUs, summing to 9.2 min.", "r²SCAN single point, 27 runs: from 11 s (42 atoms, 6 k-points, cell with vacuum) to 5.3 min (42 atoms, 81 k-points, cell with vacuum) on 16 vCPUs, summing to 39 min.", "r²SCAN single point, 6 runs: from 12 s (7 atoms, 60 k-points) to 25 s (14 atoms, 40 k-points) on 4 vCPUs (Intel Xeon), summing to 92 s.", "r²SCAN relaxation in a fixed cell, 2 runs (6 k-points, cell with vacuum, 6 steps): 47 s (42 atoms) and 89 s (56 atoms) on 16 vCPUs (Intel Xeon).", "r²SCAN single point with band energies (56 atoms, 8 k-points, bands at 22 k-points, cell with vacuum): 2.1 min on 16 vCPUs (Intel Xeon).", "r²SCAN single point with band energies, 2 runs (7 atoms, bands at 1 k-point): 11 s (48 k-points) and 13 s (64 k-points) on 4 vCPUs (Intel Xeon).", "HSE06 single point with band energies (7 atoms, 64 k-points, bands at 2 k-points): 24 s on 16 vCPUs (AMD EPYC).", "HSE06 single point (42 atoms, 6 k-points, cell with vacuum): 92 s on 16 vCPUs (AMD EPYC).", "Together these used 15 vCPU-hours.", "These runs were for 9 cuts of its faces together."]}}